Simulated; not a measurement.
{"formula": "Cd2Sn2AsP3", "space_group": "C2", "property": "lattice thermal conductivity", "of": {"temperature_K": 600}, "method": {"name": "the phonons' Boltzmann equation with three-phonon, four-phonon and isotope scattering, and wave-like tunnelling between branches, on forces from r²SCAN+rVV10", "program": "The DFT code, phono3py 4.13 and FourPhonon 1.3, with our own scripts for the force constants", "known_error": "In our test of r²SCAN near 300 K on 44 crystals that are bonded in three dimensions, it lay typically 13% above single crystals' measured values and 50% above polycrystals', and one in ten was off by a factor of 2."}, "notes": ["As and P are ordered here on sites with like surroundings, over which a real sample may mix them at random. The conductivity is the ordered model's. Scattering by disorder is left out, so the disordered alloy's may be several times lower, above all where it mixes unlike masses.", "The conductivity is a mean over directions, for the perfect lattice as it is at 0 K, whether or not that survives to this temperature.", "The force constants were fitted to the forces in 178 randomly displaced supercells, with Born charges found by perturbation theory with r²SCAN.", "The strongest bonds set the cubic forces' share, which says little of a loosely held atom.", "The carriers' medians are weighted by the heat that each mode carries, and that of the free path needn't be the product of the other two. These medians follow whichever modes still carry the heat, so more scattering can raise them.", "Branches are counted from the lowest at each wavevector.", "The phonons' mesh has 1,210 wavevectors, and a listed mode's share of the heat is that of all its equivalent wavevectors together. The modes nearest Γ also stand for the longer waves that the mesh misses, so their shares, and those of the lowest frequencies, depend on the mesh. The four-phonon rates are sampled at random, so the lifetime and share of a mode that is scattered mostly that way can be far off.", "Tunnelling between branches is in the conductivity, and is left out of the shares of the heat and of the medians.", "The grains' walls are taken to scatter every phonon. The values by axis within one grain have the bulk crystal's tunnelling.", "Wavevectors q are in the reciprocal axes of the conventional cell.", "The values leave out spin–orbit coupling."], "caution": "The crystal's structure or ground state is in some doubt; see the notes after the results.", "structure": {"cell": {"a": 13.079, "b": 5.939, "c": 5.977, "beta": 116.97}, "sites": [["Cd", "4c", 0.1297, 0, 0.8697], ["Sn", "4c", 0.1256, 0.511, 0.3785], ["As", "2a", 0, 0.2561, 0], ["P", "2b", 0, 0.751, 0.5], ["P", "4c", 0.2505, 0.2596, 0.7409]], "relaxed_in": "r²SCAN+rVV10", "starting_structure": "a calculated one from the Open Quantum Materials Database"}, "values": {"conductivity_W_per_m_K": 5.1, "conductivity_by_axis_W_per_m_K": {"a": 5.2, "b": 4.7, "c": 5.2}, "principal_conductivities_W_per_m_K": [4.7, 5.1, 5.4], "isotopically_pure_conductivity_W_per_m_K": 5.1, "conductivity_in_100_nm_grains_W_per_m_K": 2.5, "conductivity_by_axis_within_one_100_nm_grain_W_per_m_K": {"a": 2.5, "b": 2.4, "c": 2.5}, "frequency_below_which_heat_is_carried_in_100_nm_grains_cm-1": {"50%": 44, "90%": 110}, "percent_of_heat_by_the_lowest_three_branches_in_100_nm_grains": 62, "lattice_thermal_diffusivity_mm2_per_s": 3.2, "isochoric_heat_capacity_MJ_per_m3_K": 1.57, "heat_carriers": {"median_free_path_nm": 140, "median_speed_km_per_s": 2.4, "median_lifetime_ps": 49, "percent_of_heat_capacity_that_carries_half_the_heat": 0.47}, "frequency_below_which_heat_is_carried_cm-1": {"50%": 33, "90%": 85}, "percent_of_heat_by_frequency_cm-1": {"0 to 20": 19, "20 to 40": 48, "40 to 60": 15, "60 to 80": 7, "80 to 100": 4, "100 to 120": 4, "over 120": 3}, "percent_of_heat_by_branch": {"1": 30, "2": 29, "3": 21, "4": 1, "5": 2, "6": 2, "7 to 24": 14}, "modes_that_carry_the_most_heat": [{"branch": 3, "at": "q = (0, 0, 1/11)", "equivalent_wavevectors": 2, "frequency_cm-1": 26, "speed_km_per_s": 4.5, "lifetime_ps": 130, "percent_of_heat": 3.2}, {"branch": 3, "at": "q = (0, 1/11, 0)", "equivalent_wavevectors": 2, "frequency_cm-1": 22, "speed_km_per_s": 4.2, "lifetime_ps": 140, "percent_of_heat": 3.0}, {"branch": 3, "at": "q = (1/5, 0, 0)", "equivalent_wavevectors": 2, "frequency_cm-1": 24, "speed_km_per_s": 4.1, "lifetime_ps": 140, "percent_of_heat": 2.9}, {"branch": 3, "at": "q = (1/5, 0, −1/11)", "equivalent_wavevectors": 2, "frequency_cm-1": 28, "speed_km_per_s": 4.5, "lifetime_ps": 97, "percent_of_heat": 2.4}, {"branch": 3, "at": "q = (1/5, 1/11, −1/11)", "equivalent_wavevectors": 4, "frequency_cm-1": 38, "speed_km_per_s": 4.5, "lifetime_ps": 48, "percent_of_heat": 2.0}, {"branch": 2, "at": "q = (0, 1/11, 1/11)", "equivalent_wavevectors": 4, "frequency_cm-1": 19, "speed_km_per_s": 2.9, "lifetime_ps": 120, "percent_of_heat": 2.0}, {"branch": 3, "at": "q = (0, 1/11, 1/11)", "equivalent_wavevectors": 4, "frequency_cm-1": 37, "speed_km_per_s": 4.6, "lifetime_ps": 45, "percent_of_heat": 2.0}, {"branch": 3, "at": "q = (1/5, 1/11, 0)", "equivalent_wavevectors": 4, "frequency_cm-1": 35, "speed_km_per_s": 4.3, "lifetime_ps": 50, "percent_of_heat": 1.9}], "heat_capacity_weighted_anharmonic_linewidth_percent_of_frequency": 2.2, "cubic_forces_at_classical_thermal_displacements_percent_of_harmonic": 26, "four_phonon_percent_of_heat_carrying_phonons_scattering": 28, "tunnelling_percent_of_conductivity": 2}, "ground_state": {"method": "r²SCAN+rVV10", "program": "dft", "energy_above_hull_meV_per_atom": 2, "magnetic_order": "none"}, "notes_on_the_results": {"notes": ["The direction of the lowest principal value lies along b.", "The conductivity would be 47% higher without four-phonon scattering, and 1% lower in the relaxation-time approximation.", "Our own correction for the longest sound waves, which phono3py's mesh samples poorly, gives 15% of the conductivity.", "Tunnelling isn't calculated again for the mean values without four-phonon scattering, with one isotope of each element and in grains, but is held at 0.09 W/(m K).", "By the fitted force constants, the lowest optical mode at Γ is 52 cm⁻¹, with 65% of its kinetic energy on Cd and 17% on Sn; and the lowest mode of the waves that double the cell, at q = (1/2, 1/2, 1/2), is 44 cm⁻¹, with 60% of its kinetic energy on Cd, 19% on As and 15% on Sn.", "A separate calculation of its harmonic spectrum, by frozen waves, found no imaginary mode at its own wavevectors.", "The remaining notes are on the crystal's structure and ground state.", "At its size, the gap in r²SCAN+rVV10 is typically 20 to 40% too narrow, by our tests, and can be under half the real one."]}, "run_times": {"this_property": ["Drawing of randomly displaced supercells: 2 s on 4 vCPUs (AMD EPYC).", "r²SCAN+rVV10 single point, 128 runs: from 9 s (24 atoms, 12 k-points) to 1.7 min (40 atoms, 12 k-points) on 4 vCPUs, summing to 67 min.", "r²SCAN+rVV10 single point, 49 runs: from 6 s (32 atoms, 2×2×2 k-mesh) to 43 s (40 atoms, 9 k-points) on 16 vCPUs, summing to 11 min.", "r²SCAN+rVV10 single point, 5 runs: from 3 s to 4 s (both of those: 40 atoms, 12 k-points) on one H100 GPU, summing to 17 s.", "r²SCAN DFPT permittivity and Born charges with their ground state (8 atoms, 200 k-points, further k-points of its own for the field's response): 2.1 min on 16 vCPUs (AMD EPYC).", "phono3py and FourPhonon, phonon Boltzmann transport with three-phonon scattering and randomly sampled four-phonon processes, after a fit of force constants to given forces (8 atoms, 1,210 three-phonon q-points): 5.4 min on 16 vCPUs (Intel Xeon).", "Together these used 9.4 vCPU-hours and 17 s of an H100."]}}